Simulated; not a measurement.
{"formula": "Y8Si3AsTe4", "space_group": "R-3m", "property": "plasma frequency and Fermi velocity", "method": {"name": "r²SCAN+rVV10", "program": "The DFT code and BoltzTraP2 26.3.1", "known_error": "In our tests on 28 metals, its plasma frequencies missed the measured ones by 13% in the median and were mostly too high, most of all in the magnets Fe and FeSn, at 1.7 and 2.6 times the measured."}, "notes": ["BoltzTraP2 interpolated the bands from 65 irreducible k-points. The sums over the Fermi surface are at 300 K, without spin–orbit coupling. The plasma frequency is Drude's, unscreened. All electrons are taken to have one mean free path λ, which isn't calculated. Correlations that make electrons heavier are left out."], "structure": {"cell": {"a": 8.427, "c": 21.16}, "sites": [["Y", "6c", 0, 0, 0.2399], ["Y", "18h", 0.1648, 0.8352, 0.0939], ["Si", "9d", 0.5, 0, 0.5], ["As", "3b", 0, 0, 0.5], ["Te", "3a", 0, 0, 0], ["Te", "9e", 0.5, 0, 0]], "relaxed_in": "r²SCAN+rVV10", "starting_structure": "a calculated one from the Alexandria database"}, "values": {"plasma_frequency_eV": 2.75, "rms_fermi_velocity_1e5_m_per_s": 6.74, "resistivity_times_mean_free_path_1e-16_ohm_m2": 44.5, "lowest_plasma_frequency_eV": 2.52, "highest_plasma_frequency_eV": 2.85, "resistivity_times_mean_free_path_along_best_axis_1e-16_ohm_m2": 41.8, "resistivity_times_mean_free_path_along_worst_axis_1e-16_ohm_m2": 51.0}, "ground_state": {"method": "r²SCAN+rVV10", "program": "dft", "energy_above_hull_meV_per_atom": 0, "magnetic_order": "none"}, "notes_on_the_results": {"notes": ["The plasma frequency is 2.85 eV in the ab plane and 2.52 along c, with a root mean square of 2.75. On their own k-mesh, these sums have 0.17 states per eV and atom at the Fermi level.", "The resistivity times λ is 41.8 × 10⁻¹⁶ Ω m² in the ab plane and 51.0 along c, with a harmonic mean of 44.5."]}, "run_times": {"this_property": ["r²SCAN+rVV10 single point with band energies, 3 runs (16 atoms, 5×5×5 k-mesh): from 9 s (bands at 65 k-points) to 38 s (bands at 320 k-points) on 16 vCPUs (AMD EPYC), summing to 60 s.", "BoltzTraP2, band interpolation and Boltzmann transport, 2 runs (16 atoms, 3 bands): 3 s (32 irreducible k-points) and 3 s (65 irreducible k-points) on 4 vCPUs (AMD EPYC).", "Together these used 16 vCPU-minutes."]}}